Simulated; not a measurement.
{"formula": "SrSi2", "space_group": "P4_332", "property": "a calculation that gave no result", "of": {"calculation": "the Boltzmann equation for a metal", "settings": {"spin-orbit": false, "functional": "r2SCAN"}}, "method": {"name": "An attempt at harmonic phonons and their coupling to the electrons by linear response in r²SCAN, without spin–orbit coupling, and then at the Boltzmann equation", "program": "dft"}, "caution": "The crystal's structure or ground state is in some doubt; see the notes after the results.", "structure": {"cell": {"a": 6.544}, "sites": [["Sr", "4a", 0.125, 0.125, 0.125], ["Si", "8c", 0.4218, 0.4218, 0.4218]], "relaxed_in": "r²SCAN", "starting_structure": "a measured one from the Crystallography Open Database"}, "ground_state": {"method": "r²SCAN", "program": "dft", "energy_above_hull_meV_per_atom": 0, "magnetic_order": "none"}, "notes_on_the_results": {"notes": ["No value is given. The calculation couldn't be completed. There were 2 runs, in which the phonons' mesh, the k-points and the Fermi surface's mesh stood for supercells of the following widths. At 11, 34 and 91 Å, the run couldn't be completed. At 13, 39 and 92 Å, the same happened.", "The remaining notes are on the crystal's structure and ground state.", "The ground state's bands, in r²SCAN, touch or overlap only slightly, and that functional can close a real gap."]}, "run_times": {"this_calculation": ["r²SCAN single point, 3 runs (12 atoms): from 4 s (32 k-points) to 13 s (500 k-points) on 4 vCPUs, summing to 22 s.", "r²SCAN relaxation (12 atoms, 5×5×5 k-mesh, 2 steps): 12 s on 4 vCPUs (Intel Xeon 6975P-C).", "r²SCAN DFPT electron–phonon coupling with its ground state, Boltzmann resistivity and Eliashberg equations, stopped by an error (12 atoms, 108 k-points, 4-point q-mesh): 5.9 min on 32 vCPUs (AMD EPYC).", "r²SCAN DFPT electron–phonon coupling with its ground state, Boltzmann resistivity and Eliashberg equations, stopped by an error (12 atoms, 6×6×6 k-mesh, 2×2×2 q-mesh): 53 min on 16 vCPUs (AMD EPYC).", "Together these used 17 vCPU-hours."]}}